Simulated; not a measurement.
{"reaction": "[Hf(OH)₆]²⁻ + C₂H₂O₄ ⇌ [Hf(C₂O₄)(OH)₄]²⁻ + 2 H₂O", "what": "Exchange of hydroxide, oxide or water for C₂H₂O₄, to give Hf(IV) with 1 × oxalate, at a net charge of −2", "ligand": {"name": "oxalate", "as_a_neutral_molecule": "C₂H₂O₄", "SMILES_without_its_movable_protons,_and_with_its_donors_numbered": "[O-:1]C(=[O:2])C([O-:3])=[O:4]"}, "about": "An equilibrium in water at 25 °C and infinite dilution, of the sort that decides what wet etches, cleans and polishes dissolve and keep in solution. A complex here has one central atom, and is given in its lowest form found, with whatever number of bound waters that has. Ions and ligands are crossed to fill series, so many of these species would really precipitate, polymerise or react further, or form too slowly to be seen, and none of that is considered.", "series": ["Exchange of hydroxide, oxide or water for C₂H₂O₄, to give M(IV) with 1 × oxalate, at a net charge of −2", "Exchange of hydroxide, oxide or water for L, with a charge of 0, to give Hf(IV) with 1 × L, at a net charge of −2", "Exchange of hydroxide, oxide or water for C₂H₂O₄, to give Hf(IV) with n × oxalate, at a net charge of −2", "Exchange of hydroxide, oxide or water for C₂H₂O₄, to give Hf(IV) with 1 × oxalate, at a net charge of q"], "method": {"solvent": "There are two models of the water, both inside a continuum. The fuller one gives each solute 12 explicit outer waters, beyond any that are bound to its centre. The other has no outer waters. The continuum has no hydrogen bonds, and hydrates small or highly charged ions too weakly, so without outer waters a reaction that neutralises charge is often too favourable by many powers of ten.", "structures": "The learned potential OrbMol-v2, with a cheap continuum and corrections from DFT, searched the number of bound waters, the donors, the protons' places, the shape and the conformation. The lowest forms were then relaxed in B3LYP-D4 by PySCF, in C-PCM water with SMD's radii, with def2-SVP on H to F, def2-TZVP on heavier atoms (less the main groups' f functions), and diffuse functions on N, chalcogens and halogens. They were ranked by their free energy in ωB97M-V, the main method, less 8 kJ/mol for each bound water, which is our estimate of its gain from outer waters. The lowest was given outer waters, as were any close second and any likely form with one or two more bound waters, which may last only among outer ones. The lowest of those was then taken, by that method and the potential's vibrations, or by DFT's own where those were in doubt. It's used in every method. The model with no outer waters uses the form from which that cluster was begun, which needn't be its own lowest. Except under its clusters, a species is described below as it is with no outer waters.", "outer_waters": "The learned potential searched about 250 arrangements of the outer waters on that form, and B3LYP-D4 relaxed the whole of the likeliest cluster in which the solute keeps its protons and ligands. Its vibrations are from one-sided differences of DFT's forces, less the potential's estimate of their anharmonic error. A solute X has the chemical potential of X(H₂O)₁₂, less that of (H₂O)₁₂ at a twelfth of the liquid's concentration. One minimum so stands for the liquid's many arrangements. Bound waters may come off as it relaxes, which leaves more than 12 outer ones, and those further ones are subtracted at water's own chemical potential. The solute's conformation isn't searched again among the waters, so it may keep an inner hydrogen bond that they would really open. A free ligand, or an ion with only water's ligands, usually has the mean of two or three independent searches. Any CCSD(T) value with outer waters is ωB97M-V's, plus what CCSD(T) changes in the reaction without them, in which each proton is for this counted as H₃O⁺ less H₂O. There is none if a species has another form among the waters.", "free_energies": "All methods share the terms for nuclear motion: a rigid rotor with B3LYP-D4's unscaled harmonic vibrations, from differences of its forces, with Grimme's free-rotor entropy for modes under about 100 cm⁻¹. Small imaginary wavenumbers, which waters' nearly free turns often give, count as real. The terms include the spin's multiplicity and the symmetry number, which for a complex and its clusters is that of its donors on the nearest ideal polyhedron, halved if it's chiral and its ligand isn't. A linear complex has the whole molecule's, if that is larger. Other forms, conformers and orbital degeneracy aren't counted. Solutes are at 1 mol/L, and water is the pure liquid.", "stand_ins": "So it searched again, with a closed-shell element standing in for the centre, for the forms and outer waters of [Hf(OH)₆]²⁻, and for the forms and outer waters of [Hf(C₂O₄)(OH)₄]²⁻. DFT relaxed both results with the real element, and the second was taken if it was clearly lower or a new form.", "energies": "Final energies are single points by PySCF, in the def2-TZVPD basis with density fitting, in SMD's continuum of water at 25 °C, with SMD18's radii for Br and I and at least 2 Å for each metal. Elements past Kr have def2's scalar-relativistic core potentials, and there is no other relativity, no spin–orbit coupling and no counterpoise correction. The second continuum is C-PCM, with 1.2 times the van der Waals radii (1.32 Å for H, and at least 2.4 Å for metals) and no surface tensions. The values in a vacuum are on the same structures. There most ions with two or more negative charges don't bind their last electrons, which only the basis holds in. CCSD(T) is a composite estimate of its basis limit in a vacuum, with ωB97M-V's solvation energy added: Hartree–Fock in quadruple zeta, MP2's correlation extrapolated from triple and quadruple zeta (both by PySCF), and Psi4's DLPNO-CCSD(T) less its local MP2 in triple zeta, with its normal cut-offs, but for a tight one on pairs and looser ones on triples. The bases are jun-cc-pV(n+d)Z for H, B to F and Al to Cl, cc-pwCVnZ for the d block, and aug-cc-pwCVnZ less its highest diffuse shell for the heavier p block, with core potentials from Cu on. The d block's outer cores and the heavier p block's d shells are correlated, and other cores are frozen. On 14 small reactions of ours, the local approximation was 0.014 eV (0.6% of their mean size) from canonical CCSD(T) on average, and at most 0.04 eV (3%), and bound every complex a little too weakly.", "water": "With outer waters, a water molecule's chemical potential is the step from (H₂O)₁₂ to (H₂O)₁₃, by the means of about 16 searches of each. Without them, it's that of one molecule in the continuum, at 55.34 mol/L.", "properties": "Charges, spins and Wiberg's bond orders are of ωB97M-V's orbitals in SMD, in intrinsic atomic orbitals that are built on the free atoms' Hartree–Fock orbitals. The frontier levels are that calculation's too, where the lowest empty one is often a diffuse state, and the dipole is about the centre of mass.", "tests": "Of 464 species that were searched again with twice the starts, 13 came out over 14 kJ/mol lower with outer waters, which is 2.5 powers of ten in a constant, and 13 as much higher. The largest fall was 25 kJ/mol. Of 925 searches of outer waters on ions that had several, 1 ended over 25 kJ/mol above their middle one, or the lower of two. Such a stray is left out, but wouldn't be noticed in a complex with a ligand, which nearly always has only one. In 189 reactions with no outer waters, ωB97M-V/def2-QZVPPD was 2.9 kJ/mol from the main method on average (4.2% of their free energies' mean size). In 189 reactions with no outer waters, ωB97M-V by Psi4 was 0.9 kJ/mol from the main method on average (1.3% of their free energies' mean size).", "runs": "The runs below include those on rival forms, whose warnings needn't apply to the forms that are used."}, "doubts": ["Some of these results are doubtful; see the notes after them."], "results": [{"model": "with 12 outer waters", "equation": "[Hf(OH)₆]²⁻ + C₂H₂O₄ ⇌ [Hf(C₂O₄)(OH)₄]²⁻ + 2 H₂O", "known_error": "We found too few measured constants of this sort to check it. As a rough guide, this is the check of our binding constants. Against 553 binding constants that were measured, or follow from measured constants, ωB97M-V's values with 12 outer waters were 2.5 powers of ten off on average (50% of their mean size), with a mean error of +1.8.", "scatter": "Independent searches of one solute's outer waters scatter by about 6 kJ/mol, which here is a standard deviation of about 1.3 in the value.", "log₁₀ K of exchange": {"ωB97M-V": 15.8, "PBE0-D3(BJ)": 16.2, "r²SCAN-D4": 14.1, "CCSD(T)": 16.2}, "agreement": "The 4 methods agree in sign, and span 2.1, or 13% of ωB97M-V's value. They share the structures and the model of the water, whose errors aren't in that spread."}, {"model": "with no outer waters", "equation": "[Hf(OH)₆]²⁻ + C₂H₂O₄ ⇌ [Hf(C₂O₄)(OH)₄]²⁻ + 2 H₂O", "known_error": "We found too few measured constants of this sort to check it. As a rough guide, this is the check of our binding constants. Against 553 binding constants that were measured, or follow from measured constants, ωB97M-V's values with no outer waters were 9.3 powers of ten off on average (185% of their mean size), with a mean error of +9.3.", "log₁₀ K of exchange": {"ωB97M-V": 26.4, "PBE0-D3(BJ)": 27.5, "r²SCAN-D4": 26.6, "LC-ωPBE-D3(BJ)": 27.4, "CCSD(T)": 26.8}, "agreement": "The 5 methods agree in sign, and span 1.1, or 4% of ωB97M-V's value. They share the structures and the model of the water, whose errors aren't in that spread.", "in_another_continuum": {"ωB97M-V in C-PCM": 28.4}}], "free_energy's_parts_kJ_per_mol": {"ωB97M-V energy in a vacuum": -247.0, "ωB97M-V SMD solvation": 110.5, "B3LYP-D4 nuclear motion, with spin and symmetry": -14.2, "total with no outer waters": -150.7, "ωB97M-V change to the model with outer waters": 60.4, "total with 12 outer waters": -90.3}, "species": [{"species": "[Hf(OH)₆]²⁻", "spin": "singlet", "coordination_number": 6, "shape": "octahedral", "bonds_to_the_centre": [{"donor": "OH", "B3LYP-D4_lengths_Å": [2.108, 2.112, 2.114, 2.118, 2.126, 2.126], "ωB97M-V_bond_orders": [0.65, 0.64, 0.63, 0.62, 0.61, 0.61]}], "ωB97M-V_charges_e": {"Hf": 1.63, "OH, on average": -0.6}, "most_positive_proton": {"on": "O", "ωB97M-V_charge_e": 0.374, "B3LYP-D4_bond_length_Å": 0.967}, "ωB97M-V_levels_eV": {"highest filled": -9.742, "lowest empty": 0.902}, "ωB97M-V_dipole_D": 4.45, "ωB97M-V_SMD_solvation_energy_kJ_per_mol": -929.7, "CCSD_T1_diagnostic": 0.016, "B3LYP-D4_zero_point_energy_kJ_per_mol": 187.4, "B3LYP-D4_symmetric_stretch_of_the_bonds_to_the_centre_cm⁻¹": 537, "symmetry_number": 24, "searched": {"relaxations by the learned potential": 528, "constitutions ranked by DFT": 17, "forms that DFT began to relax": 11}, "its_clusters_with_outer_waters": [{"hydrogen_bonds_given_to_the_outer_waters": 6, "hydrogen_bonds_taken_from_them": 11, "ωB97M-V_charge_on_them_e": -0.8, "B3LYP-D4_bonds_to_the_centre_Å": {"OH": [2.093, 2.116, 2.118, 2.132, 2.136, 2.139]}, "ωB97M-V_chemical_potential_less_that_with_no_outer_waters_kJ_per_mol": -43.4}, {"hydrogen_bonds_given_to_the_outer_waters": 4, "hydrogen_bonds_taken_from_them": 11, "ωB97M-V_charge_on_them_e": -0.84, "B3LYP-D4_bonds_to_the_centre_Å": {"OH": [2.063, 2.105, 2.118, 2.138, 2.14, 2.162]}, "ωB97M-V_chemical_potential_less_that_with_no_outer_waters_kJ_per_mol": -56.5}, {"hydrogen_bonds_given_to_the_outer_waters": 4, "hydrogen_bonds_taken_from_them": 11, "ωB97M-V_charge_on_them_e": -0.83, "B3LYP-D4_bonds_to_the_centre_Å": {"OH": [2.102, 2.112, 2.114, 2.127, 2.134, 2.139]}, "ωB97M-V_chemical_potential_less_that_with_no_outer_waters_kJ_per_mol": -53.1}]}, {"species": "C₂H₂O₄", "spin": "singlet", "the_ligands'_movable_protons_are_on": {"carboxyl O": 2}, "most_positive_proton": {"on": "O", "ωB97M-V_charge_e": 0.444, "B3LYP-D4_bond_length_Å": 0.978}, "ωB97M-V_most_negative_donor's_charge_e": -0.55, "ωB97M-V_levels_eV": {"highest filled": -10.83, "lowest empty": 0.26}, "ωB97M-V_dipole_D": 4.28, "ωB97M-V_SMD_solvation_energy_kJ_per_mol": -45.9, "CCSD_T1_diagnostic": 0.0162, "B3LYP-D4_zero_point_energy_kJ_per_mol": 126.8, "symmetry_number": 1, "searched": {"relaxations by the learned potential": 176, "constitutions ranked by DFT": 1, "forms that DFT began to relax": 4}, "its_clusters_with_outer_waters": [{"hydrogen_bonds_given_to_the_outer_waters": 2, "hydrogen_bonds_taken_from_them": 3, "ωB97M-V_charge_on_them_e": 0.19, "ωB97M-V_chemical_potential_less_that_with_no_outer_waters_kJ_per_mol": -1.9}, {"hydrogen_bonds_given_to_the_outer_waters": 2, "hydrogen_bonds_taken_from_them": 2, "ωB97M-V_charge_on_them_e": 0.16, "ωB97M-V_chemical_potential_less_that_with_no_outer_waters_kJ_per_mol": -6.9}, {"hydrogen_bonds_given_to_the_outer_waters": 2, "hydrogen_bonds_taken_from_them": 4, "ωB97M-V_charge_on_them_e": 0.23, "ωB97M-V_chemical_potential_less_that_with_no_outer_waters_kJ_per_mol": -8.8}]}, {"species": "[Hf(C₂O₄)(OH)₄]²⁻", "spin": "singlet", "coordination_number": 6, "shape": "distorted octahedral", "opposite_each_other": ["OH and OH", "OH and carboxyl O of C₂O₄", "OH and carboxyl O of C₂O₄"], "bonds_to_the_centre": [{"donor": "carboxyl O of C₂O₄", "B3LYP-D4_lengths_Å": [2.234, 2.267], "ωB97M-V_bond_orders": [0.39, 0.36]}, {"donor": "OH", "B3LYP-D4_lengths_Å": [2.03, 2.054, 2.072, 2.075], "ωB97M-V_bond_orders": [0.79, 0.75, 0.7, 0.69]}], "ωB97M-V_charges_e": {"Hf": 1.67, "C₂O₄": -1.51, "OH, on average": -0.54}, "most_positive_proton": {"on": "O", "ωB97M-V_charge_e": 0.391, "B3LYP-D4_bond_length_Å": 0.966}, "ωB97M-V_levels_eV": {"highest filled": -9.719, "lowest empty": 0.891}, "ωB97M-V_dipole_D": 7.34, "ωB97M-V_SMD_solvation_energy_kJ_per_mol": -803.5, "CCSD_T1_diagnostic": 0.017, "B3LYP-D4_zero_point_energy_kJ_per_mol": 192.6, "symmetry_number": 2, "searched": {"relaxations by the learned potential": 880, "constitutions ranked by DFT": 76, "forms that DFT began to relax": 19}, "other_forms": [{"form": "[Hf(C₂O₄)(OH)₄(H₂O)]²⁻", "spin": "singlet", "shape": "pentagonal bipyramidal", "donors": {"carboxyl O of C₂O₄": 2, "OH": 4, "H₂O": 1}, "free_energy_above_it_with_no_outer_waters_kJ_per_mol": {"ωB97M-V": 22.3, "PBE0-D3(BJ)": 31.3, "r²SCAN-D4": 23.3, "LC-ωPBE-D3(BJ)": 30.0}}], "B3LYP-D4_harmonic_wavenumbers_cm⁻¹": "53 56 61 90 125 135 143 156 164 185 203 210 212 225 227 274 341 395 408 409 456 483 492 498 525 528 568 579 775 857 900 1323 1430 1666 1673 3830 3844 3846 3848", "B3LYP-D4_atoms_Å": "Hf 0.000 0.000 0.000; O 0.336 -1.854 1.262; C 1.310 -2.639 1.001; O 1.603 -3.670 1.615; C 2.177 -2.192 -0.228; O 1.780 -1.105 -0.776; O 3.144 -2.872 -0.583; O -1.596 0.432 1.177; O -1.045 -1.202 -1.329; O -0.016 1.588 -1.302; O 1.400 0.975 1.176; H -1.898 -0.119 1.911; H -0.616 -1.773 -1.980; H -0.514 1.500 -2.126; H 2.355 0.864 1.083", "its_clusters_with_outer_waters": [{"hydrogen_bonds_given_to_the_outer_waters": 4, "hydrogen_bonds_taken_from_them": 11, "ωB97M-V_charge_on_them_e": -0.56, "B3LYP-D4_bonds_to_the_centre_Å": {"carboxyl O of C₂O₄": [2.227, 2.251], "OH": [2.049, 2.051, 2.072, 2.099]}, "ωB97M-V_chemical_potential_less_that_with_no_outer_waters_kJ_per_mol": -14.5}], "the_first_cluster's_B3LYP-D4_atoms_Å": "Hf 0.000 0.000 0.000; O -0.214 -1.677 1.486; C 0.524 -2.720 1.402; O 0.481 -3.696 2.155; C 1.537 -2.675 0.214; O 1.461 -1.609 -0.485; O 2.311 -3.618 0.020; O -1.613 0.860 0.932; O -1.215 -1.017 -1.376; O 0.401 1.425 -1.450; O 1.505 0.776 1.152; H -2.197 0.270 1.448; H -0.811 -1.489 -2.132; H -0.310 1.490 -2.115; H 2.031 1.594 1.048; O 0.137 -2.040 -3.693; H 0.861 -1.386 -3.550; H -0.323 -1.732 -4.489; O -3.601 -1.851 -0.556; H -4.239 -1.204 -0.893; H -2.714 -1.547 -0.911; O -2.200 1.068 -2.906; H -1.920 0.263 -2.405; H -2.647 1.605 -2.214; O -2.959 -1.425 2.120; H -3.278 -1.610 1.205; H -2.014 -1.677 2.084; O 0.494 3.897 -0.282; H 0.441 3.022 -0.747; H -0.080 3.777 0.509; O 2.022 -6.012 2.244; H 1.636 -6.450 3.016; H 1.512 -5.175 2.155; O 2.918 -0.874 2.752; H 2.374 -0.275 2.169; H 2.274 -1.295 3.339; O -1.053 3.301 1.977; H -1.893 3.783 2.000; H -1.293 2.390 1.662; O 2.161 -0.269 -2.910; H 2.284 -0.862 -2.145; H 1.613 0.451 -2.522; O 2.911 3.236 0.801; H 2.068 3.598 0.423; H 3.019 3.688 1.651; O 3.859 -3.319 -2.273; H 3.326 -3.437 -1.452; H 4.434 -4.097 -2.305; O -3.243 2.378 -0.655; H -2.682 1.820 -0.055; H -4.155 2.119 -0.456"}], "notes_on_the_results": {"doubts": ["[Hf(OH)₆]²⁻: In a cluster with outer waters: It has an imaginary wavenumber of 114i cm⁻¹, which was counted as real, so it may not be a minimum."]}, "run_times": ["a search by a learned potential (OrbMol-v2, with a cheap continuum), with single points by B3LYP-D4 in C-PCM water in PySCF, 3 runs (3 to 13 atoms): 18 to 132 s each on 8 vCPUs (AMD EPYC).", "relaxation of the likeliest forms by B3LYP-D4 in C-PCM water, in PySCF, 7 runs (13 to 18 atoms): 139 to 925 s each on 8 vCPUs (AMD EPYC, Intel Xeon).", "a search by a learned potential (OrbMol-v2, with a cheap continuum), with single points and forces by B3LYP-D4 in C-PCM water in PySCF (19 atoms): 246 s on 8 vCPUs (AMD EPYC).", "a search by a learned potential (OrbMol-v2, with a cheap continuum and a closed-shell stand-in for the centre), with single points by B3LYP-D4 in C-PCM water in PySCF (13 atoms): 66 s on 8 vCPUs (Intel Xeon).", "a search by a learned potential (OrbMol-v2, with a cheap continuum and a closed-shell stand-in for the centre), with single points and forces by B3LYP-D4 in C-PCM water in PySCF (19 atoms): 197 s on 8 vCPUs (AMD EPYC).", "relaxation of the likeliest forms by B3LYP-D4 in C-PCM water, in PySCF, 2 runs (3 to 8 atoms): 17 to 76 s each on 4 vCPUs (AMD EPYC).", "vibrations by B3LYP-D4 in C-PCM water, in PySCF, 2 runs (3 to 8 atoms): 5 to 92 s each on 4 vCPUs (AMD EPYC).", "def2-TZVPD single points in PySCF, in four functionals in SMD water, and in ωB97M-V also in C-PCM and a vacuum, 13 runs (3 to 18 atoms): 11 to 882 s each on 4 vCPUs (AMD EPYC, Intel Xeon).", "vibrations by B3LYP-D4 in C-PCM water, in PySCF, 3 runs (13 to 18 atoms): 157 to 413 s each on 16 vCPUs (AMD EPYC, Intel Xeon).", "a search for forms with more bound waters by a learned potential (OrbMol-v2, with a cheap continuum), with single points by B3LYP-D4 in C-PCM water in PySCF, 2 runs (19 to 21 atoms): 61 to 80 s each on 8 vCPUs (AMD EPYC, Intel Xeon).", "a search of outer waters by a learned potential (OrbMol-v2, with a cheap continuum), 7 runs (44 to 51 atoms): 453 to 1,081 s each on 32 vCPUs (AMD EPYC, Intel Xeon).", "relaxation with outer waters by B3LYP-D4 in C-PCM water, in PySCF, 11 runs (44 to 51 atoms): 292 to 1,858 s each on 16 vCPUs (AMD EPYC, Intel Xeon).", "a search of outer waters by a learned potential (OrbMol-v2, with a cheap continuum), with a closed-shell stand-in for the centre, 4 runs (49 to 51 atoms): 694 to 1,255 s each on 32 vCPUs (AMD EPYC, Intel Xeon).", "vibrations with outer waters by B3LYP-D4 in C-PCM water, in PySCF, 11 runs (44 to 51 atoms): 1,106 to 2,384 s each on 32 vCPUs (AMD EPYC, Intel Xeon).", "def2-TZVPD single points in PySCF, in three functionals in SMD water, 6 runs (44 to 49 atoms): 649 to 951 s each on 16 vCPUs (AMD EPYC, Intel Xeon).", "a search by a learned potential (OrbMol-v2, with a cheap continuum), with single points and forces by B3LYP-D4 in C-PCM water in PySCF, 2 runs (21 to 24 atoms): 362 to 503 s each on 16 vCPUs (AMD EPYC, Intel Xeon).", "a search by a learned potential (OrbMol-v2, with a cheap continuum and a closed-shell stand-in for the centre), with single points and forces by B3LYP-D4 in C-PCM water in PySCF, 2 runs (21 to 24 atoms): 274 to 409 s each on 16 vCPUs (AMD EPYC, Intel Xeon).", "def2-TZVPD single points in PySCF, in three functionals in SMD water (51 atoms): 639 s on 32 vCPUs (AMD EPYC)."]}